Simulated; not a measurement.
{"formula": "Zr3N4", "space_group": "I-43d", "property": "the gap in a hybrid made for molecules, with unscreened exchange at long range", "method": {"name": "a long-range corrected hybrid, starting from the crystal as relaxed in r²SCAN", "program": "dft", "settings": {"hybrid": "LC-wPBE"}, "run_in": "LC-ωPBE", "as_run": ["The DFT code calculated the crystal as relaxed in r²SCAN, with no atom moved, in LC-ωPBE, which has no exact exchange at short range and 100% at long range, on PBE."], "in_general": "CAM-B3LYP (Yanai et al., 2004) and LC-ωPBE (Vydrov and Scuseria, 2006) lack a crystal's screening. Spin–orbit coupling and zero-point motion are left out. Allowing for those, in our tests CAM-B3LYP's gaps were 1 to 3 eV too wide in semiconductors and main-group oxides, and LC-ωPBE's 4 to 5, reaching 5 and 7 with partly filled d shells. CAM-B3LYP was within about 1 eV in alkali halides and alkaline-earth fluorides. The DFT code gives the levels and the moments. Our own scripts find the band edges, taking levels between the k-mesh's points from a like hybrid of shorter range."}, "notes": ["The DFT code calculated the crystal as relaxed in r²SCAN, with no atom moved, in LC-ωPBE, which has no exact exchange at short range and 100% at long range, on PBE."], "values": {"band_gap_by_LC-ωPBE_in_eV": 6.31}, "structure": {"cell": {"a": 6.776}, "sites": [["Zr", "12a", 0.375, 0, 0.25], ["N", "16c", 0.0647, 0.0647, 0.0647]], "relaxed_in": "r²SCAN", "starting_structure": "a measured one from the Crystallography Open Database"}, "notes_on_the_results": {"notes": ["Band gap (LC-ωPBE): 6.31 eV, direct, at Γ. r²SCAN's own gap is 1.01 eV, and direct."]}, "run_times": {"this_calculation": ["LC-ωPBE single point (14 atoms, 5×5×5 k-mesh): 20 s on 16 vCPUs (AMD EPYC).", "The DFT code, double-range-separated hybrid single point with band energies (14 atoms, 5×5×5 k-mesh, bands at 1 k-point): 30 s on 16 vCPUs (AMD EPYC).", "Together these used 13 vCPU-minutes."]}}